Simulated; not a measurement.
{"formula": "In4Te3", "space_group": "Pnnm", "property": "band gap under pressure", "method": {"name": "r²SCAN+rVV10, from cells of slightly less and more volume with the shape and atoms relaxed, at 0 K", "program": "dft", "known_error": "In our tests of r²SCAN on nine mostly stiff crystals without moments, the gap's dE/d ln V was on average 1.0 eV from the measured one and its dE/dP 7 meV per GPa, though a soft crystal's error per GPa can be many times that."}, "notes": ["The remaining notes are on the crystal's structure and ground state.", "The ground state's band edges weren't searched for again with spin–orbit coupling, so its gap with that may be too wide. The ground state's two gaps alone don't show whether spin–orbit coupling has inverted the bands."], "caution": "Some of these results are doubtful; see the notes after them.", "values": {"gap_slope_with_pressure_meV_per_GPa": -1.1, "gap_slope_with_log_volume_eV": 0.03, "least_direct_gap_slope_with_log_volume_eV": 0.03, "hydrostatic_bulk_modulus_GPa": 29.5}, "structure": {"cell": {"a": 12.838, "b": 15.713, "c": 4.454}, "sites": [["In", "4g", 0.0257, 0.1852, 0], ["In", "4g", 0.1063, 0.4292, 0], ["In", "4g", 0.1456, 0.0375, 0], ["In", "4g", 0.1554, 0.7145, 0], ["Te", "4g", 0.3525, 0.4241, 0], ["Te", "4g", 0.3598, 0.0961, 0], ["Te", "4g", 0.3628, 0.7758, 0]], "relaxed_in": "r²SCAN+rVV10", "starting_structure": "a measured one from the Crystallography Open Database"}, "ground_state": {"method": "r²SCAN+rVV10", "program": "dft", "energy_above_hull_meV_per_atom": 0, "band_gap_eV": 0.33, "band_gap_with_spin_orbit_eV": 0.31, "magnetic_order": "none"}, "notes_on_the_results": {"notes": ["With 1% less and more volume (steps of 0.01 in ln V), and the shape and atoms relaxed, the pressure changes by +0.30 and −0.29 GPa, which is a bulk modulus of 29.5 GPa. Each 1% of volume changes a by 0.32%, b by 0.60% and c by 0.09%.", "The r²SCAN+rVV10 gap changes by 0 meV when squeezed and by +1 meV when stretched, so dE/d ln V is 0.03 eV and dE/dP is −1.1 meV per GPa.", "The gap stays direct, so the least direct gap has nearly the same slope.", "A slope of under 1 eV in the volume is within the method's error, so even its sign is unsure.", "Spin–orbit coupling may invert the bands, and these values, which leave it out, could then be far off.", "The remaining notes are on the crystal's structure and ground state.", "In r²SCAN+rVV10, a gap as narrow as this crystal's is often half the real one, or less."]}, "run_times": {"this_property": ["r²SCAN+rVV10 relaxation in a fixed cell, 6 runs (28 atoms, 60 k-points): from 24 s (1 step) to 89 s (6 steps) on 16 vCPUs (AMD EPYC), summing to 5.7 min.", "r²SCAN+rVV10 single point with band energies, 3 runs (28 atoms, bands at 21 k-points): from 20 s (24 k-points) to 23 s (32 k-points) on 16 vCPUs (AMD EPYC), summing to 64 s.", "Together these used 1.8 vCPU-hours."]}}